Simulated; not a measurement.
{"series": "Binding of NH₃, to give Ag(I) with n × ammonia, at a net charge of +1", "what_changes": "the number of ligands, n", "about": "These values are gathered from the members' own records, and the series may have further members that aren't given here. A pair of members is compared in the methods that have both. The methods disagree on it if two put it in opposite orders, each by more than any stated margin, and it's otherwise too close to tell if one is within that margin. Signs are counted likewise. A percentage is null where the mean size is within the margin. Agreement between methods doesn't show that they're right.", "quantities": [{"quantity": "log₁₀ K of binding, with 12 outer waters", "methods_and_checks": ["Single points in def2-TZVPD and SMD water, with any CCSD(T) in a local approximation (DLPNO) and near its basis limit, on B3LYP-D4's structures and vibrations of the lowest forms that a learned potential proposed, at 25 °C. Any CCSD(T) has ωB97M-V's outer waters. All methods share their arrangements, which scatter by about 6 kJ/mol a solute, so small differences between members may be chance. Against 553 binding constants that were measured, or follow from measured constants, ωB97M-V's values with 12 outer waters were 2.5 powers of ten off on average (50% of their mean size), with a mean error of +1.8. The other methods' average misses were: PBE0-D3(BJ) 3.3, r²SCAN-D4 2.9, CCSD(T) 2.5 (on 131). Between like-charged cases that differ only in the ion or the ligand, the 2741 changes were off by 67% of their measured mean size, and 92% of the 1754 of a power of ten or more had the right sign. Within one oxidation state, the 2708 changes were off by 67% of their measured mean size, and 92% of the 1736 of a power of ten or more had the right sign. The check of ωB97M-V, whose marks were 2 powers of ten, 50% and 85%, was missed."], "members": [{"member": "n = 1", "note": "[Ag(H₂O)₄]⁺ + NH₃ ⇌ [Ag(NH₃)(H₂O)]⁺ + 3 H₂O. Its record lists a doubt.", "ωB97M-V": 2.3, "PBE0-D3(BJ)": 4.7, "r²SCAN-D4": 3.7}, {"member": "n = 2", "note": "[Ag(NH₃)(H₂O)]⁺ + NH₃ ⇌ [Ag(NH₃)₂]⁺ + H₂O.", "ωB97M-V": 3.5, "PBE0-D3(BJ)": 3.0, "r²SCAN-D4": 3.0}, {"member": "n = 3", "note": "[Ag(NH₃)₂]⁺ + NH₃ ⇌ [Ag(NH₃)₃]⁺.", "ωB97M-V": 1.8, "PBE0-D3(BJ)": 0.6, "r²SCAN-D4": 0.2, "CCSD(T)": 0.6}, {"member": "n = 4", "note": "[Ag(NH₃)₃]⁺ + NH₃ ⇌ [Ag(NH₃)₄]⁺. Its record lists a doubt.", "ωB97M-V": 0.3, "PBE0-D3(BJ)": -1.6, "r²SCAN-D4": -1.5, "CCSD(T)": -0.6}], "agreement": {"margin": 0.5, "all methods": {"on_each_member's_sign": {"agree": 2, "disagree": 0, "too_close_to_tell": 2}, "on_each_pair's_order": {"agree": 4, "disagree": 1, "too_close_to_tell": 1}}, "PBE0-D3(BJ) against ωB97M-V": {"on_each_member's_sign": {"agree": 3, "disagree": 0, "too_close_to_tell": 1}, "on_each_pair's_order": {"agree": 4, "disagree": 1, "too_close_to_tell": 1}, "mean_difference": -0.3, "mean_absolute_difference_as_percent_of_the_mean_size": 75.9, "mean_absolute_difference_in_changes_between_members_as_percent_of_their_mean_size": 134.7}, "r²SCAN-D4 against ωB97M-V": {"on_each_member's_sign": {"agree": 2, "disagree": 0, "too_close_to_tell": 2}, "on_each_pair's_order": {"agree": 4, "disagree": 1, "too_close_to_tell": 1}, "mean_difference": -0.625, "mean_absolute_difference_as_percent_of_the_mean_size": 67.1, "mean_absolute_difference_in_changes_between_members_as_percent_of_their_mean_size": 105.9}, "CCSD(T) against ωB97M-V": {"on_each_member's_sign": {"agree": 1, "disagree": 0, "too_close_to_tell": 1}, "on_each_pair's_order": {"agree": 1, "disagree": 0}, "mean_difference": -1.05, "mean_absolute_difference_as_percent_of_the_mean_size": 100.0, "mean_absolute_difference_in_changes_between_members_as_percent_of_their_mean_size": 20.0}}}, {"quantity": "log₁₀ K of binding, with no outer waters", "methods_and_checks": ["Single points in def2-TZVPD and SMD water, with any CCSD(T) in a local approximation (DLPNO) and near its basis limit, on B3LYP-D4's structures and vibrations of the lowest forms that a learned potential proposed, at 25 °C. Each species' form was chosen by ωB97M-V, allowing for outer waters, and so needn't be its lowest without them, or in another method. Against 553 binding constants that were measured, or follow from measured constants, ωB97M-V's values with no outer waters were 9.3 powers of ten off on average (185% of their mean size), with a mean error of +9.3. The other methods' average misses were: PBE0-D3(BJ) 10.0, r²SCAN-D4 10.1, LC-ωPBE-D3(BJ) 10.4, CCSD(T) 9.1 (on 188). Between like-charged cases that differ only in the ion or the ligand, the 2741 changes were off by 121% of their measured mean size, and 93% of the 1754 of a power of ten or more had the right sign. Within one oxidation state, the 2708 changes were off by 120% of their measured mean size, and 93% of the 1736 of a power of ten or more had the right sign. The check of ωB97M-V, whose marks were 2 powers of ten, 50% and 85%, was missed."], "members": [{"member": "n = 1", "note": "[Ag(H₂O)₅]⁺ + NH₃ ⇌ [Ag(NH₃)(H₂O)₃]⁺ + 2 H₂O. Its record lists a doubt.", "ωB97M-V": 6.9, "PBE0-D3(BJ)": 7.9, "r²SCAN-D4": 7.4, "LC-ωPBE-D3(BJ)": 8.1, "CCSD(T)": 8.0}, {"member": "n = 2", "note": "[Ag(NH₃)(H₂O)₃]⁺ + NH₃ ⇌ [Ag(NH₃)₂]⁺ + 3 H₂O.", "ωB97M-V": 9.1, "PBE0-D3(BJ)": 11.2, "r²SCAN-D4": 10.1, "LC-ωPBE-D3(BJ)": 11.2, "CCSD(T)": 11.5}, {"member": "n = 3", "note": "[Ag(NH₃)₂]⁺ + NH₃ ⇌ [Ag(NH₃)₃]⁺.", "ωB97M-V": -1.2, "PBE0-D3(BJ)": -1.7, "r²SCAN-D4": -1.7, "LC-ωPBE-D3(BJ)": -1.4, "CCSD(T)": -2.4}, {"member": "n = 4", "note": "[Ag(NH₃)₃]⁺ + NH₃ ⇌ [Ag(NH₃)₄]⁺. Its record lists a doubt.", "ωB97M-V": -1.0, "PBE0-D3(BJ)": -1.6, "r²SCAN-D4": -1.7, "LC-ωPBE-D3(BJ)": -1.2, "CCSD(T)": -2.0}], "agreement": {"margin": 0.5, "all methods": {"on_each_member's_sign": {"agree": 4, "disagree": 0}, "on_each_pair's_order": {"agree": 5, "disagree": 0, "too_close_to_tell": 1}}, "PBE0-D3(BJ) against ωB97M-V": {"on_each_member's_sign": {"agree": 4, "disagree": 0}, "on_each_pair's_order": {"agree": 5, "disagree": 0, "too_close_to_tell": 1}, "mean_difference": 0.5, "mean_absolute_difference_as_percent_of_the_mean_size": 23.1, "mean_absolute_difference_in_changes_between_members_as_percent_of_their_mean_size": 24.7}, "r²SCAN-D4 against ωB97M-V": {"on_each_member's_sign": {"agree": 4, "disagree": 0}, "on_each_pair's_order": {"agree": 5, "disagree": 0, "too_close_to_tell": 1}, "mean_difference": 0.075, "mean_absolute_difference_as_percent_of_the_mean_size": 14.8, "mean_absolute_difference_in_changes_between_members_as_percent_of_their_mean_size": 15.7}, "LC-ωPBE-D3(BJ) against ωB97M-V": {"on_each_member's_sign": {"agree": 4, "disagree": 0}, "on_each_pair's_order": {"agree": 5, "disagree": 0, "too_close_to_tell": 1}, "mean_difference": 0.725, "mean_absolute_difference_as_percent_of_the_mean_size": 20.3, "mean_absolute_difference_in_changes_between_members_as_percent_of_their_mean_size": 21.4}, "CCSD(T) against ωB97M-V": {"on_each_member's_sign": {"agree": 4, "disagree": 0}, "on_each_pair's_order": {"agree": 5, "disagree": 0, "too_close_to_tell": 1}, "mean_difference": 0.325, "mean_absolute_difference_as_percent_of_the_mean_size": 31.3, "mean_absolute_difference_in_changes_between_members_as_percent_of_their_mean_size": 33.2}}}, {"quantity": "the product's shortest bond from the centre to that ligand, in Å", "methods_and_checks": ["B3LYP-D4 in C-PCM water, with no outer waters. Each species' form was chosen by ωB97M-V, allowing for outer waters, and so needn't be its lowest without them, or in another method."], "members": [{"member": "n = 1", "note": "In [Ag(NH₃)(H₂O)₃]⁺.", "B3LYP-D4": 2.203}, {"member": "n = 2", "note": "In [Ag(NH₃)₂]⁺.", "B3LYP-D4": 2.134}, {"member": "n = 3", "note": "In [Ag(NH₃)₃]⁺.", "B3LYP-D4": 2.217}, {"member": "n = 4", "note": "In [Ag(NH₃)₄]⁺.", "B3LYP-D4": 2.389}]}]}